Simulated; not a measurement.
{"formula": "C13H12Br2N4OPb", "space_group": "P-1", "property": "orbital make-up of the electronic states", "method": {"name": "r²SCAN+rVV10, with Löwdin's projections of the states", "program": "our DFT code", "known_error": "In our tests on 61 crystals, our DFT code and VASP agreed within 0.05 eV on a centre and 1 point on a share nine times in ten, but another choice of orbitals often changes a share by 10 to 60% of itself, and typically moves a centre by 0.1 eV, or by 0.3 for an early metal's d and 0.7 for a metal's p."}, "notes": ["Our DFT code projects the states on free atoms' orbitals, made orthogonal by Löwdin's method, and our own script averages over energy, so counts and shares are approximate.", "A shell's centre is the mean energy of the middle 80% of its filled states, over all its element's atoms, and its marks are the means around their 10% and 90% points. Its count includes its share of the bonds, so a formally empty shell has one too.", "Energies are from the valence-band top, and states are counted down to −12 eV, or −17 for Pb 6s. A shell may have gaps between its marks, so its centre is a mean and needn't be a level. Weight in a distant band can pull a mark far out, and the centre too.", "The shares of the highest filled and the lowest empty state are means over any states that are degenerate with them. Those within 0.3 eV can differ, since a flatter band nearby can outweigh that state.", "The rest of the states lies in shells that aren't named, such as most elements' outer s, or in no orbital, as between the atoms.", "These states are calculated without spin–orbit coupling, which would split Br 4p and Pb 6p.", "The remaining notes are on the crystal's structure and ground state.", "The gap in r²SCAN+rVV10 is typically 20 to 30% too narrow, by our tests."], "caution": "Some of these results are doubtful; see the notes after them.", "values": {"filled_shells": {"Pb 6s": {"electrons_per_atom": 2.0, "centre_eV": -5.83, "lower_mark_eV": -8.0, "upper_mark_eV": -0.3}, "Pb 6p": {"electrons_per_atom": 1.1, "centre_eV": -2.43, "lower_mark_eV": -5.6, "upper_mark_eV": -1.4}, "C 2p": {"electrons_per_atom": 2.7, "centre_eV": -5.44, "lower_mark_eV": -9.8, "upper_mark_eV": -1.8}, "O 2p": {"electrons_per_atom": 4.6, "centre_eV": -3.7, "lower_mark_eV": -7.2, "upper_mark_eV": -1.3}, "N 2p": {"electrons_per_atom": 3.4, "centre_eV": -4.85, "lower_mark_eV": -10.3, "upper_mark_eV": -1.1}, "H 1s": {"electrons_per_atom": 0.7, "centre_eV": -6.18, "lower_mark_eV": -10.3, "upper_mark_eV": -3.4}, "Br 4p": {"electrons_per_atom": 5.5, "centre_eV": -1.17, "lower_mark_eV": -2.3, "upper_mark_eV": -0.5}}, "shares_within_0.3_eV_of_the_valence_band_top_percent": {"Br 4p": 50, "N 2p": 16, "Pb 6s": 15, "C 2p": 8, "O 2p": 4, "H 1s": 2, "Pb 6p": 1, "the rest": 5}, "shares_within_0.3_eV_of_the_conduction_band_bottom_percent": {"C 2p": 73, "N 2p": 13, "O 2p": 7, "H 1s": 2, "Pb 6p": 1, "Br 4p": 1, "the rest": 3}, "shares_of_the_highest_filled_state_percent": {"Br 4p": 47, "N 2p": 18, "Pb 6s": 15, "C 2p": 9, "O 2p": 4, "H 1s": 1, "Pb 6p": 1, "the rest": 5}, "shares_of_the_lowest_empty_state_percent": {"C 2p": 72, "N 2p": 13, "O 2p": 8, "H 1s": 2, "Pb 6p": 1, "Br 4p": 1, "the rest": 3}}, "structure": {"cell": {"a": 8.211, "b": 8.58, "c": 10.857, "alpha": 101.19, "beta": 92, "gamma": 95.13}, "sites": [["Pb", "2i", 0.1199, 0.1652, 0.1659], ["C", "2i", 0.0111, 0.7827, 0.4332], ["C", "2i", 0.0656, 0.8576, 0.3368], ["C", "2i", 0.122, 0.6959, 0.4984], ["C", "2i", 0.1241, 0.5343, 0.7696], ["C", "2i", 0.1509, 0.2031, 0.5341], ["C", "2i", 0.1762, 0.3791, 0.9306], ["C", "2i", 0.1838, 0.0482, 0.6922], ["C", "2i", 0.2401, 0.4517, 0.8361], ["C", "2i", 0.2492, 0.1183, 0.5975], ["C", "2i", 0.2724, 0.643, 0.4354], ["C", "2i", 0.4024, 0.4324, 0.8071], ["C", "2i", 0.4172, 0.2726, 0.9639], ["C", "2i", 0.4917, 0.3415, 0.8719], ["O", "2i", 0.0204, 0.4631, 0.2025], ["N", "2i", 0.0287, 0.0596, 0.7235], ["N", "2i", 0.0779, 0.6711, 0.6067], ["N", "2i", 0.182, 0.5967, 0.672], ["N", "2i", 0.2625, 0.2927, 0.9932], ["H", "2i", 0.05, 0.3889, 0.9543], ["H", "2i", 0.1909, 0.8544, 0.308], ["H", "2i", 0.1997, 0.2589, 0.4601], ["H", "2i", 0.2433, 0.6034, 0.3349], ["H", "2i", 0.257, 0.9813, 0.7446], ["H", "2i", 0.3054, 0.6214, 0.6657], ["H", "2i", 0.3181, 0.5442, 0.4715], ["H", "2i", 0.371, 0.7405, 0.4505], ["H", "2i", 0.3749, 0.1053, 0.5734], ["H", "2i", 0.382, 0.6767, 0.1469], ["H", "2i", 0.4601, 0.4872, 0.7355], ["H", "2i", 0.4828, 0.1998, 0.0161], ["Br", "2i", 0.195, 0.8747, 0.9956], ["Br", "2i", 0.4505, 0.1865, 0.2972]], "relaxed_in": "r²SCAN+rVV10", "starting_structure": "a measured one from the Crystallography Open Database"}, "ground_state": {"method": "r²SCAN+rVV10", "program": "our DFT code", "energy_above_hull_meV_per_atom": 219, "magnetic_order": "none"}, "notes_on_the_results": {"notes": ["What a shell has below the lowest energy that is counted, as in the 2s bands of N, O and F, is left out, so its count can be short. That limit may run through a band here, so the marks and centres of N 2p and H 1s may depend on it."]}, "run_times": {"this_property": ["Our DFT code, r²SCAN+rVV10 single point with density of states (66 atoms, 3×3×3 k-mesh, 294-point k-mesh for the density of states): 3.5 min on 16 vCPUs (AMD EPYC)."]}}